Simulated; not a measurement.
{"formula": "C4H8BNaO4", "space_group": "C2/c", "property": "large polarons", "method": {"name": "r²SCAN+rVV10, by Fröhlich's model and Feynman's solution of it, from the band masses, the Born charges and the vibrations at Γ, with the response to a field in r²SCAN", "program": "dft", "known_error": "In our tests on six simple semiconductors and halides, the electrons' coupling lay within 20% of the value that follows from measurements in five (listed by Devreese, arXiv:cond-mat/0004497) and was half of it in CuCl (whose measured phonon we took from memory), and holes, edges of d or f bands and compounds of Pb, Bi or Po weren't tested."}, "notes": ["Masses are in electron masses, at the polar phonons' energy from each band edge, and α is the Fröhlich coupling. The model leaves out short-range forces, which can trap a carrier whatever its α.", "The remaining notes are on the crystal's structure and ground state.", "The gap in r²SCAN+rVV10 is typically 20 to 30% too narrow, by our tests."], "caution": "Some of these results are doubtful; see the notes after them.", "structure": {"cell": {"a": 7.892, "b": 14.244, "c": 5.694, "beta": 104.48}, "sites": [["Na", "4e", 0, 0.0821, 0.25], ["H", "8f", 0.1009, 0.4041, 0.9444], ["H", "8f", 0.1439, 0.3209, 0.4002], ["H", "8f", 0.1512, 0.4722, 0.215], ["H", "8f", 0.1975, 0.2621, 0.1554], ["B", "4e", 0, 0.8806, 0.25], ["C", "8f", 0.1964, 0.4145, 0.1186], ["C", "8f", 0.2254, 0.3247, 0.2712], ["O", "8f", 0.0954, 0.1719, 0.603], ["O", "8f", 0.1366, 0.0633, 0.9192]], "relaxed_in": "r²SCAN+rVV10", "starting_structure": "a measured one from the Crystallography Open Database"}, "values": {"electron_frohlich_coupling": 3.71, "electron_polaron_binding_meV": 167, "electron_polaron_mass_m_e": 4.0, "hole_frohlich_coupling": 5.45, "hole_polaron_binding_meV": 249, "hole_polaron_mass_m_e": null, "mean_longitudinal_polar_phonon_meV": 43}, "ground_state": {"method": "r²SCAN+rVV10", "program": "dft", "energy_above_hull_meV_per_atom": 188, "magnetic_order": "none"}, "notes_on_the_results": {"notes": ["ε∞ is 2.31 and ε₀ is 3.34, and 1/ε∞ − 1/ε₀, as a mean over directions, is 0.133. The longitudinal polar modes that screen most lie between 10 and 143 meV. One mean stands for them only roughly.", "Electrons, at Γ: the conductivity mass is 1.5, and α uses ⟨√m⟩² = 1.8. Summed over the polar modes, α is 3.71, and with a mean phonon of 43 meV the length √(ħ/2mω) is 7.0 Å. The polaron is bound by 167 meV, and its mass is 4.0. With the band's anisotropy, the coupling adds to the polaron's mass, to first order, as α = 4.36 would in a round band. By direction and band, the masses run from about 0.78 to 4.6 or more, so one mass stands for them only roughly.", "Holes, at Γ: the conductivity mass is 3.6, and α uses ⟨√m⟩² = 4.0. Summed over the polar modes, α is 5.45, and with a mean phonon of 42 meV the length √(ħ/2mω) is 4.8 Å. The polaron is bound by 249 meV, and its mass is 22. With the band's anisotropy, the coupling adds to the polaron's mass, to first order, as α = 6.43 would in a round band. By direction and band, the masses run from about 1.8 to 15 or more, so one mass stands for them only roughly. The polaron's mass counts as no value, since at so strong a coupling it rises steeply with any error in α, and the carrier may trap itself.", "Each band within 0.12 eV of an edge is calculated out to 0.4 Å⁻¹ from it, and interpolated smoothly between the calculated directions. The conductivity mass is from the carriers' mean squared speed in those bands, by Boltzmann's weights. Their kT is set to two fifths of the phonons' energy, so that a parabolic band's current would be carried at that energy.", "For the coupling and the range of masses, a band is taken as a parabola in each direction, which understates α and the polaron's mass where it flattens further out. Where it doesn't reach the phonons' energy, the parabola is fitted where it comes nearest to that, and is rough. In the coupling, a split-off band counts by its Boltzmann factor at 300 K, or is left out if it's over 0.04 eV away and flat in some direction. A polaron's mass is the conductivity mass times the factor that Feynman's whole solution gives for the ellipsoid that best fits its band.", "The lowest vibration at Γ, at 47 cm⁻¹, is too near zero to tell whether the crystal would distort."]}, "run_times": {"this_property": ["r²SCAN+rVV10 finite-difference Γ-point phonons with their ground state (36 atoms, 36 k-points): 2.3 min on 16 vCPUs (AMD EPYC).", "r²SCAN DFPT permittivity and Born charges with their ground state (36 atoms, 36 k-points, further k-points of its own for the field's response): 17 s on 16 vCPUs (AMD EPYC).", "r²SCAN+rVV10 single point with band energies (36 atoms, 36 k-points, bands at 105 k-points): 9 s on 16 vCPUs (AMD EPYC).", "Together these used 44 vCPU-minutes."]}}